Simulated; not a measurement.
{"formula": "Mg14CoFeO16", "space_group": "Pmmm", "property": "effective masses", "method": {"name": "r²SCAN+U without spin–orbit coupling or phonons, as the bare bands' conductivity masses, averaged over each edge's carriers at 300 K", "program": "The DFT code and BoltzTraP2 26.3.1"}, "notes": ["A carrier's mass is the harmonic mean over directions.", "The distance to the next band is the least at one k-point, among the states within 0.1 eV of the edge.", "The moments are held in their order, which a real crystal may have lost at 300 K. Another order, even of nearly the same energy, can halve or double a heavy mass.", "Values are capped at 50 mₑ. A heavier mass is only rough, and the interpolation's noise can make it far too light.", "The calculated cell is nearly 32 copies of a smaller one. That folds the bands, so the next band can be the same one, brought from another wavevector.", "These masses can depend strongly on the U, and with the same U two codes differed by a quarter in one of our tests. Real carriers in such a crystal may hop as small polarons, which are left out.", "The remaining notes are on the crystal's structure and ground state.", "In our tests on oxides, the gap in r²SCAN with a U missed measured ones by 0.5 eV on average, and was about as often too wide as too narrow.", "r²SCAN+U can choose the wrong magnetic order, or give one to a crystal that really has none."], "caution": "Some of these results are doubtful; see the notes after them.", "structure": {"cell": {"a": 4.204, "b": 8.45, "c": 8.452}, "sites": [["Mg", "1a", 0, 0, 0], ["Mg", "1e", 0, 0.5, 0], ["Mg", "2o", 0.5, 0.2495, 0], ["Mg", "2p", 0.5, 0.2472, 0.5], ["Mg", "2s", 0.5, 0, 0.2499], ["Mg", "2t", 0.5, 0.5, 0.2476], ["Mg", "4u", 0, 0.2499, 0.2502], ["Co", "1c", 0, 0, 0.5], ["Fe", "1g", 0, 0.5, 0.5], ["O", "1b", 0.5, 0, 0], ["O", "1d", 0.5, 0, 0.5], ["O", "1f", 0.5, 0.5, 0], ["O", "1h", 0.5, 0.5, 0.5], ["O", "2m", 0, 0.2496, 0], ["O", "2n", 0, 0.2467, 0.5], ["O", "2q", 0, 0, 0.2459], ["O", "2r", 0, 0.5, 0.244], ["O", "4v", 0.5, 0.2502, 0.2511]], "relaxed_in": "r²SCAN+U (U = 2.3 eV on Co and 2.5 eV on Fe)", "starting_structure": "a calculated one from the Materials Project"}, "values": {"electron_mass_mₑ": "over 50", "electron_masses_by_direction_mₑ": {"along b": "over 50", "along a": "over 50", "along c": "over 50"}, "electron_density_of_states_mass_mₑ": 17, "effective_density_of_conduction_states_at_300_K_per_cm3": 1.7e+21, "distance_to_the_next_conduction_band_of_its_spin_eV": 0.84, "hole_mass_mₑ": "over 50", "hole_masses_by_direction_mₑ": {"along b": 23, "along c": "over 50", "along a": "over 50"}, "hole_density_of_states_mass_mₑ": 16, "effective_density_of_valence_states_at_300_K_per_cm3": 1.6e+21, "distance_to_the_next_valence_band_of_its_spin_eV": 0.88}, "ground_state": {"method": "r²SCAN+U", "program": "dft", "energy_above_hull_meV_per_atom": 10, "magnetic_order": "antiferromagnetic"}, "notes_on_the_results": {"notes": ["Electrons: 81 mₑ along b, 170 along a and 3300 along c, with a harmonic mean of 160. Their density-of-states mass, with all bands and valleys, is 16.7 mₑ. At the edge's own wavevector, the next band of its spin lies 0.86 eV higher. Among the states within 0.1 eV of the edge, that vertical distance falls to about 0.84 eV.", "Holes: 23.1 mₑ along b, 330 along c and 16000 along a, with a harmonic mean of 65. Their density-of-states mass, with all bands and valleys, is 16.2 mₑ. At the edge's own wavevector, the next band of its spin lies 0.91 eV lower. Among the states within 0.1 eV of the edge, that vertical distance falls to about 0.88 eV.", "The remaining notes are on the crystal's structure and ground state.", "The lowest calculated mixture of competing phases rests on the fitted energy of Co, with which that metal's compounds are usually off by 0.1 eV for each of its atoms, and seldom by over 0.3. Alloys and other metal-rich compounds of Co are left out in r²SCAN+U, and one of them might lower the mixture."], "on_the_method": {"known_error": "We have no test on magnets or on bands as narrow as its electrons' and holes', whose masses depend strongly on the functional and the U, and whose real carriers often hop as small polarons."}}, "run_times": {"this_property": ["r²SCAN+U single point with band energies, 4 runs (64 atoms, 90 k-points, spin-polarised): from 3.3 min (bands at 50 k-points) to 6.7 min (bands at 320 k-points) on 16 vCPUs (Intel Xeon), summing to 22 min.", "BoltzTraP2, band interpolation and Boltzmann transport (64 atoms, 4 bands, 90 irreducible k-points): 2 s on 4 vCPUs (AMD EPYC).", "Together these used 5.8 vCPU-hours."]}}